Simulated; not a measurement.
{"formula": "NbOI3", "space_group": "C2", "property": "spin–orbit splittings at the band edges", "method": {"name": "r²SCAN with spin–orbit coupling", "program": "dft", "known_error": "In our tests on 11 semiconductors with no atom heavier than tellurium, r²SCAN's split-off energies were typically 5% under the measured ones (in Carrier and Wei, arXiv:cond-mat/0403409), while its gaps are usually too narrow, and its spin splittings have had only one test against measurement (Sakano et al., arXiv:1205.3005)."}, "notes": ["The bands, and so the gap, were made self-consistent with spin–orbit coupling, with no atom moved.", "Coordinates of k are in the reciprocal axes of the conventional cell."], "caution": "The crystal's structure or ground state is in some doubt; see the notes after the results.", "structure": {"cell": {"a": 14.592, "b": 3.929, "c": 12.611, "beta": 120.01}, "sites": [["Nb", "4c", 0.1238, 0, 0.1963], ["O", "4c", 0.1176, 0.5421, 0.1869], ["I", "4c", 0.1048, 0.0567, 0.9548], ["I", "4c", 0.1082, 0.0491, 0.3974], ["I", "4c", 0.1671, 0.5501, 0.7093]], "relaxed_in": "r²SCAN+rVV10", "starting_structure": "a calculated one from the Materials Project"}, "values": {"r²SCAN_gap_without_the_coupling_eV": 1.0, "r²SCAN_gap_with_the_coupling_eV": 0.92, "valence_top_at": "near k = (0.17, 0, −0.04)", "conduction_bottom_at": "near k = (0.78, 0.06, 0.03)", "valence_spin_splitting_meV": 24, "valence_spin_splitting_coefficient_α_eV_Å": 0.46, "conduction_spin_splitting_meV": 7}, "ground_state": {"method": "r²SCAN+rVV10", "program": "dft", "energy_above_hull_meV_per_atom": 1, "magnetic_order": "none"}, "notes_on_the_results": {"notes": ["Without the coupling, neither edge is a threefold level that lies clear of the other bands, so no split-off energy is given.", "Spins at the valence edge: the band's two branches lie 24 meV apart. The edge lies 0.074 Å⁻¹ from Γ, where time reversal makes them meet, and 16 meV higher than the band there. Near Γ they part by 2αk, with a linear coefficient α of 0.46 eV Å roughly along [3 0 1], 0.08 along [0 1 0], and next to nothing at right angles to both. The spins keep mostly to one axis, along [2 0 −3]. Their component along it makes up 99% of their squared length, with each direction of k weighted by its splitting squared. Rashba's pattern makes up 29% of the spins' squared length, with the same weights.", "Spins at the conduction edge: the band's two branches lie 7.3 meV apart. The edge lies 0.136 Å⁻¹ from the zone-boundary point k = (1, 0, 0), where time reversal makes them meet, and 5.7 meV lower than the band there. Near that point they part by 2αk, with α of 0.10 eV Å along [1 0 3] and next to nothing across it. But the edge lies in a direction in which they part far less, so it has been moved by something else, and no linear coefficient describes it.", "The remaining notes are on the crystal's structure and ground state.", "At its size, the gap in r²SCAN+rVV10 is typically 20 to 40% too narrow, by our tests, and can be under half the real one."]}, "run_times": {"this_property": ["r²SCAN single point, 2 runs (10 atoms): 9 s (36 k-points) and 31 s (135 k-points) on 4 vCPUs (AMD EPYC).", "r²SCAN single point with band energies (10 atoms, 36 k-points, bands at 100 k-points): 16 s on 16 vCPUs (AMD EPYC).", "r²SCAN single point with band energies (10 atoms, 36 k-points, bands at 45 k-points): 26 s on 4 vCPUs (AMD EPYC).", "r²SCAN+SOC single point with band energies (10 atoms, 36 k-points, with a search for the band edges over many further k-points): 53 s on 16 vCPUs (AMD EPYC).", "Together these used 23 vCPU-minutes."]}}